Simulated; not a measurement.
{"material": "Ti₃Pt₅ on BP(001)", "family": "metallic compounds on III–V and II–VI semiconductors", "design": {"semiconductor": "BP", "face": "(001)", "contact": "Ti3Pt5"}, "name": "Ti₃Pt₅ on BP(001)", "semiconductor": "BP", "semiconductor_face": "(001)", "contact": "Ti3Pt5", "contact_structure": "relaxed from COD 1522192", "contact_space_group": "Ibam", "spin": "none, so any magnetic order is left out", "terminating_element": null, "segregated_element": null, "method": "Periodic cells of alternating semiconductor and contact, each with two interfaces and its own orientation of the contact, which takes the strain. The learned potential PET-MAD chose each cell's endings and arrangement. Our DFT code then relaxed all but the semiconductor's middle in r²SCAN (PAW, 480 eV). A barrier joins r²SCAN's Fermi level to the bulk's HSE06 band edges through the electrostatic potential in that middle, with spin–orbit coupling in the valence edge. It and the interface energy are means of the cell's two interfaces. The interface energy is against the bulk semiconductor and the strained contact, whose strain energy is the learned potential's, at the chemical potentials given, which are in the middle of any range that is left free, and against the pure element for any added atoms. That with no reservoir has each cell at the potentials that favour it least, of those that the two crystals allow. A relaxation has settled once its forces are under 0.12 eV/Å and the next step promises under 0.03 eV, or once they are under 0.35 eV/Å and two steps have gained under 0.03 eV.", "check_against_measurements": {"summary": "This method failed its comparison with measurements on such contacts. Against 47 published barriers of cleanly laid contacts on III–V crystals, nearly all pure metals and two on an antimony-covered face, it was 0.30 eV off (root mean square), and 0.19 eV too low on average. The difference between two contacts on one crystal was 0.22 eV off, which is worse than the 0.17 eV of predicting none, though the difference between two semiconductors under one metal did beat that. These compounds, the ordered alloys and interface energies are unchecked. So these values are this method's, and aren't known to be a real contact's.", "properties": {}}, "notes": ["with one cell, the barrier is that of the arrangement found, and another search could give a different one", "every interface is clean and at 0 K; the search lets the outer 3 to 4 Å of each crystal mix, which for a reactive metal can take up most or all of the contact, as that may be only 11 Å thick", "the search is short and can miss the lowest arrangement, and the barriers have no image lowering or band bending", "the k-mesh is shifted to leave out the zone's centre, so states at a band's very edge aren't sampled; a negative barrier means that the Fermi level lies in the band, and its size is rough", "VASP supplied the band edges' small steps from the k-mesh to the true extrema, and the spin–orbit shift"], "caution": "Some of these results are doubtful; see the notes after them.", "electron_barrier_eV": 1.15, "hole_barrier_eV": 0.8, "hse06_band_gap_eV": 1.95, "interface_energy_J_per_m2": 1.38, "interface_energy_with_no_reservoir_J_per_m2": 2.25, "values_are": "means over the cells", "cells_without_a_result": 0, "barrier_standard_error_eV": 0.14, "barrier_standard_error_is": "from the 0.14 eV by which such a contact's cells usually scatter", "chemical_potentials_against_the_elements_eV": {"B": -0.48, "P": -0.48, "Ti": -1.37, "Pt": -0.82}, "cells": [{"contact_face": "(112)", "contact_strains_percent": [-2.5, -5.8], "area_angstrom2": 71.9, "formula": "B63P70Pt37Ti19", "electron_barrier_eV": 1.15, "hole_barrier_eV": 0.8, "interface_energy_J_per_m2": 1.38, "k_mesh": [4, 4, 1], "largest_force_eV_per_angstrom": 0.091, "relaxation_settled": true, "thickest_mixed_layer_angstrom": 0.0, "contact_atoms": 56, "contact_atoms_over_3.6_angstrom_from_the_semiconductors": 36, "structure_from_the_learned_potential": {"lattice_angstrom": [[3.205, 6.409, 0.0], [-9.614, 3.205, 0.0], [-5.074, -0.907, 34.753]], "species": ["Ti", "Ti", "Ti", "Ti", "Pt", "Pt", "Pt", "Ti", "Pt", "Pt", "Pt", "Ti", "Pt", "Pt", "Pt", "Pt", "Pt", "P", "P", "P", "P", "P", "P", "P", "B", "B", "B", "B", "B", "B", "B", "P", "P", "P", "P", "P", "P", "P", "B", "B", "B", "B", "B", "B", "B", "P", "P", "P", "P", "P", "P", "P", "B", "B", "B", "B", "B", "B", "B", "P", "P", "P", "P", "P", "P", "P", "B", "B", "B", "B", "B", "B", "B", "P", "P", "P", "P", "P", "P", "P", "B", "B", "B", "B", "B", "B", "B", "P", "P", "P", "P", "P", "P", "P", "B", "B", "B", "B", "B", "B", "B", "P", "P", "P", "P", "P", "P", "P", "B", "B", "B", "B", "B", "B", "B", "P", "P", "P", "P", "P", "P", "P", "B", "B", "B", "B", "B", "B", "B", "P", "P", "P", "P", "P", "P", "P", "B", "B", "B", "B", "B", "B", "B", "P", "P", "P", "P", "P", "P", "P", "Pt", "Pt", "Pt", "Pt", "Ti", "Pt", "Pt", "Ti", "Ti", "Ti", "Ti", "Pt", "Pt", "Pt", "Ti", "Pt", "Pt", "Pt", "Pt", "Pt", "Ti", "Pt", "Pt", "Ti", "Ti", "Ti", "Ti", "Pt", "Pt", "Pt", "Ti", "Pt", "Pt", "Pt", "Pt", "Pt", "Ti", "Pt", "Pt"], "cartesian_positions_angstrom": [[-1.686, 0.956, -14.661], [-5.83, 7.789, -14.431], [-7.039, 3.645, -14.316], [-0.286, 4.984, -14.221], [-7.794, 6.171, -14.05], [-2.278, 3.302, -13.659], [-0.911, 7.409, -13.507], [-3.268, 5.735, -13.246], [0.116, 0.242, -13.168], [-3.911, 8.274, -12.568], [-4.881, 3.561, -12.579], [-0.001, 2.761, -12.249], [-5.576, 6.211, -12.265], [1.635, 4.845, -11.872], [-1.303, 5.173, -11.758], [-2.029, 1.43, -11.736], [-7.542, 4.501, -11.632], [-4.812, 2.742, -10.299], [-1.645, 3.281, -10.295], [-7.96, 6.381, -10.247], [-4.825, 6.889, -10.192], [-1.583, 6.806, -10.141], [1.593, 6.338, -10.131], [-7.982, 2.82, -10.117], [-3.234, 3.181, -9.145], [-0.01, 3.182, -9.137], [-3.211, 6.509, -9.087], [-6.365, 3.102, -9.068], [-6.396, 6.477, -9.06], [-6.407, 9.553, -9.045], [-0.004, 6.446, -9.013], [-3.24, 4.823, -8.037], [-6.37, 4.793, -8.017], [0.02, 1.594, -7.978], [-0.032, 4.793, -7.962], [-3.16, 1.628, -7.905], [-6.443, 8.007, -7.864], [-3.195, 8.01, -7.845], [-7.985, 4.806, -6.848], [-1.635, 4.796, -6.845], [-4.802, 4.812, -6.838], [-1.568, 1.609, -6.796], [1.564, 4.806, -6.784], [-4.778, 1.604, -6.769], [-4.818, 8.014, -6.757], [-1.6, 3.211, -5.676], [-1.597, 6.394, -5.675], [-8.014, 6.399, -5.678], [1.597, 6.413, -5.663], [-4.796, 3.218, -5.67], [-4.809, 6.397, -5.665], [-8.009, 3.221, -5.667], [0.0, 0.005, -4.532], [0.001, 3.205, -4.537], [-6.404, 3.212, -4.535], [-6.412, 6.405, -4.534], [-0.001, 6.406, -4.529], [-3.199, 3.208, -4.534], [-3.201, 6.404, -4.536], [0.0, 1.602, -3.399], [0.0, 4.807, -3.399], [-6.409, 4.807, -3.399], [-6.409, 8.012, -3.399], [-3.205, 1.602, -3.399], [-3.205, 4.807, -3.399], [-3.205, 8.012, -3.399], [-4.807, 8.012, -2.266], [-8.012, 4.807, -2.266], [-4.807, 1.602, -2.266], [-4.807, 4.807, -2.266], [1.602, 4.807, -2.266], [-1.602, 1.602, -2.266], [-1.602, 4.807, -2.266], [-8.012, 3.205, -1.133], [-8.012, 6.409, -1.133], [-4.807, 3.205, -1.133], [-4.807, 6.409, -1.133], [1.602, 6.409, -1.133], [-1.602, 3.205, -1.133], [-1.602, 6.409, -1.133], [-3.205, 6.409, 0.0], [-6.409, 3.205, 0.0], [0.0, 6.409, 0.0], [-3.205, 3.205, 0.0], [-6.409, 6.409, 0.0], [-9.614, 3.205, 0.0], [0.0, 3.205, 0.0], [-3.205, 8.012, 1.133], [-6.409, 4.807, 1.133], [-3.205, 1.602, 1.133], [-3.205, 4.807, 1.133], [-6.409, 8.012, 1.133], [0.0, 1.602, 1.133], [0.0, 4.807, 1.133], [-1.602, 4.807, 2.266], [-4.807, 1.602, 2.266], [1.602, 4.807, 2.266], [-1.602, 1.602, 2.266], [-4.807, 4.807, 2.266], [-4.807, 8.012, 2.266], [-8.012, 4.807, 2.266], [-1.602, 6.409, 3.399], [-4.807, 3.205, 3.399], [1.602, 6.409, 3.399], [-1.602, 3.205, 3.399], [-4.807, 6.409, 3.399], [-8.012, 3.205, 3.399], [1.602, 3.205, 3.399], [0.008, 3.204, 4.53], [-0.002, 6.414, 4.535], [-6.415, 6.404, 4.534], [-9.61, 3.205, 4.529], [-3.212, 3.209, 4.535], [-3.203, 6.41, 4.537], [-6.408, 3.198, 4.542], [0.004, 4.806, 5.661], [-3.21, 1.612, 5.674], [-6.404, 8.012, 5.657], [0.004, 1.6, 5.666], [-3.215, 4.811, 5.673], [-3.212, 8.002, 5.688], [-6.41, 4.8, 5.676], [-1.602, 4.776, 6.781], [1.619, 4.838, 6.782], [-1.596, 1.63, 6.796], [-8.013, 4.769, 6.809], [-4.811, 1.608, 6.82], [-4.816, 4.844, 6.823], [-4.829, 7.971, 6.821], [-7.992, 6.419, 7.857], [-1.598, 6.352, 7.891], [-4.813, 3.262, 7.936], [1.61, 6.467, 7.934], [-8.036, 3.118, 7.968], [-1.601, 3.202, 7.978], [-4.827, 6.42, 8.054], [0.075, 3.229, 9.002], [-0.008, 6.421, 9.014], [-6.419, 3.191, 9.079], [-3.134, 6.379, 9.089], [-3.226, 3.232, 9.107], [-6.519, 6.418, 9.156], [3.169, 6.39, 9.147], [-3.578, 1.599, 10.123], [-2.698, 8.002, 10.122], [0.419, 1.661, 10.123], [0.288, 4.824, 10.141], [-6.899, 4.736, 10.216], [-6.911, 8.015, 10.289], [-3.208, 4.805, 10.31], [-1.384, 5.036, 11.846], [-2.438, 1.032, 12.08], [0.03, 2.524, 12.248], [-3.281, 7.4, 12.236], [-4.658, 5.223, 12.336], [-5.989, 7.91, 12.42], [-6.99, 4.005, 12.478], [-2.257, 3.166, 13.435], [-7.407, 6.179, 13.656], [-0.223, 0.469, 13.589], [-1.139, 7.342, 13.584], [0.721, 5.1, 13.621], [-4.892, 3.377, 14.169], [-2.948, 5.64, 14.318], [-4.091, 8.079, 14.557], [-0.12, 2.744, 15.043], [-5.563, 5.9, 15.515], [-2.217, 0.797, 15.37], [-7.663, 4.096, 15.256], [-6.674, 8.329, 15.428], [-0.621, 5.142, 15.888], [-2.832, 3.421, 16.015], [-1.738, 7.618, 16.11], [-7.737, 6.332, 16.972], [-3.411, 5.867, 16.928], [-5.586, 3.653, 16.936], [0.008, 0.836, 17.025], [-4.447, 8.286, 17.171], [1.349, 5.602, 17.779], [-0.706, 3.291, 17.773], [-2.936, 1.595, 17.968], [-5.57, 5.888, 18.477], [-1.329, 5.884, 18.568], [-7.628, 4.048, 18.859], [-3.492, 4.048, 18.726], [-5.489, 2.007, 18.947], [-6.07, 8.335, 19.33], [1.385, 3.45, 19.585], [-0.71, 1.133, 19.639]]}, "structure_relaxed_in_r2scan": {"lattice_angstrom": [[3.205, 6.409, 0.0], [-9.614, 3.205, 0.0], [-5.091, -0.862, 34.715]], "species": ["Ti", "Ti", "Ti", "Ti", "Pt", "Pt", "Pt", "Ti", "Pt", "Pt", "Pt", "Ti", "Pt", "Pt", "Pt", "Pt", "Pt", "P", "P", "P", "P", "P", "P", "P", "B", "B", "B", "B", "B", "B", "B", "P", "P", "P", "P", "P", "P", "P", "B", "B", "B", "B", "B", "B", "B", "P", "P", "P", "P", "P", "P", "P", "B", "B", "B", "B", "B", "B", "B", "P", "P", "P", "P", "P", "P", "P", "B", "B", "B", "B", "B", "B", "B", "P", "P", "P", "P", "P", "P", "P", "B", "B", "B", "B", "B", "B", "B", "P", "P", "P", "P", "P", "P", "P", "B", "B", "B", "B", "B", "B", "B", "P", "P", "P", "P", "P", "P", "P", "B", "B", "B", "B", "B", "B", "B", "P", "P", "P", "P", "P", "P", "P", "B", "B", "B", "B", "B", "B", "B", "P", "P", "P", "P", "P", "P", "P", "B", "B", "B", "B", "B", "B", "B", "P", "P", "P", "P", "P", "P", "P", "Pt", "Pt", "Pt", "Pt", "Ti", "Pt", "Pt", "Ti", "Ti", "Ti", "Ti", "Pt", "Pt", "Pt", "Ti", "Pt", "Pt", "Pt", "Pt", "Pt", "Ti", "Pt", "Pt", "Ti", "Ti", "Ti", "Ti", "Pt", "Pt", "Pt", "Ti", "Pt", "Pt", "Pt", "Pt", "Pt", "Ti", "Pt", "Pt"], "cartesian_positions_angstrom": [[-1.643, 0.92, -14.668], [-5.825, 7.807, -14.426], [-7.023, 3.655, -14.314], [-0.241, 4.974, -14.218], [-7.769, 6.194, -14.028], [-2.268, 3.285, -13.687], [-0.852, 7.373, -13.526], [-3.248, 5.732, -13.264], [0.098, 0.206, -13.08], [-3.924, 8.294, -12.554], [-4.875, 3.555, -12.678], [-0.014, 2.769, -12.281], [-5.55, 6.198, -12.257], [1.645, 4.817, -11.848], [-1.336, 5.164, -11.767], [-2.047, 1.435, -11.734], [-7.554, 4.517, -11.618], [-4.814, 2.77, -10.305], [-1.634, 3.273, -10.268], [-7.988, 6.365, -10.223], [-4.846, 6.87, -10.181], [-1.597, 6.79, -10.134], [1.595, 6.332, -10.128], [-7.985, 2.844, -10.103], [-3.231, 3.188, -9.14], [-0.017, 3.177, -9.122], [-3.222, 6.51, -9.081], [-6.364, 3.114, -9.065], [-6.414, 6.468, -9.054], [-6.416, 9.557, -9.039], [-0.005, 6.442, -9.018], [-3.239, 4.829, -8.025], [-6.382, 4.793, -7.999], [0.013, 1.592, -7.961], [-0.033, 4.792, -7.956], [-3.163, 1.628, -7.911], [-6.451, 8.008, -7.862], [-3.196, 8.014, -7.845], [-7.994, 4.804, -6.837], [-1.635, 4.798, -6.839], [-4.804, 4.811, -6.836], [-1.58, 1.608, -6.791], [1.56, 4.808, -6.78], [-4.777, 1.602, -6.772], [-4.82, 8.018, -6.758], [-1.604, 3.211, -5.672], [-1.598, 6.397, -5.672], [-8.015, 6.4, -5.673], [1.594, 6.412, -5.659], [-4.801, 3.216, -5.669], [-4.813, 6.4, -5.666], [-8.012, 3.22, -5.661], [-0.002, 0.004, -4.53], [-0.001, 3.205, -4.535], [-6.407, 3.21, -4.532], [-6.413, 6.405, -4.533], [-0.004, 6.407, -4.528], [-3.204, 3.208, -4.533], [-3.204, 6.404, -4.537], [0.0, 1.602, -3.399], [0.0, 4.807, -3.399], [-6.409, 4.807, -3.399], [-6.409, 8.012, -3.399], [-3.205, 1.602, -3.399], [-3.205, 4.807, -3.399], [-3.205, 8.012, -3.399], [-4.807, 8.012, -2.266], [-8.012, 4.807, -2.266], [-4.807, 1.602, -2.266], [-4.807, 4.807, -2.266], [1.602, 4.807, -2.266], [-1.602, 1.602, -2.266], [-1.602, 4.807, -2.266], [-8.012, 3.205, -1.133], [-8.012, 6.409, -1.133], [-4.807, 3.205, -1.133], [-4.807, 6.409, -1.133], [1.602, 6.409, -1.133], [-1.602, 3.205, -1.133], [-1.602, 6.409, -1.133], [-3.205, 6.409, 0.0], [-6.409, 3.205, 0.0], [0.0, 6.409, 0.0], [-3.205, 3.205, 0.0], [-6.409, 6.409, 0.0], [-9.614, 3.205, 0.0], [0.0, 3.205, 0.0], [-3.205, 8.012, 1.133], [-6.409, 4.807, 1.133], [-3.205, 1.602, 1.133], [-3.205, 4.807, 1.133], [-6.409, 8.012, 1.133], [0.0, 1.602, 1.133], [0.0, 4.807, 1.133], [-1.602, 4.807, 2.266], [-4.807, 1.602, 2.266], [1.602, 4.807, 2.266], [-1.602, 1.602, 2.266], [-4.807, 4.807, 2.266], [-4.807, 8.012, 2.266], [-8.012, 4.807, 2.266], [-1.602, 6.409, 3.399], [-4.807, 3.205, 3.399], [1.602, 6.409, 3.399], [-1.602, 3.205, 3.399], [-4.807, 6.409, 3.399], [-8.012, 3.205, 3.399], [1.602, 3.205, 3.399], [0.009, 3.206, 4.533], [-0.003, 6.415, 4.536], [-6.416, 6.405, 4.533], [-9.61, 3.204, 4.531], [-3.212, 3.207, 4.535], [-3.202, 6.413, 4.536], [-6.41, 3.202, 4.542], [0.002, 4.809, 5.664], [-3.209, 1.611, 5.676], [-6.406, 8.01, 5.66], [0.005, 1.601, 5.667], [-3.216, 4.813, 5.668], [-3.208, 8.006, 5.686], [-6.413, 4.805, 5.677], [-1.606, 4.779, 6.781], [1.617, 4.838, 6.789], [-1.595, 1.627, 6.8], [-8.014, 4.771, 6.814], [-4.809, 1.609, 6.82], [-4.817, 4.848, 6.822], [-4.827, 7.977, 6.821], [-7.996, 6.419, 7.865], [-1.598, 6.355, 7.889], [-4.814, 3.265, 7.929], [1.609, 6.466, 7.94], [-8.032, 3.126, 7.968], [-1.602, 3.203, 7.97], [-4.828, 6.422, 8.046], [0.065, 3.228, 9.005], [-0.014, 6.413, 9.019], [-6.41, 3.192, 9.075], [-3.139, 6.381, 9.088], [-3.229, 3.243, 9.107], [-6.513, 6.408, 9.162], [3.174, 6.394, 9.155], [-3.574, 1.606, 10.114], [-2.71, 8.011, 10.121], [0.414, 1.666, 10.129], [0.255, 4.818, 10.148], [-6.886, 4.723, 10.212], [-6.894, 8.007, 10.292], [-3.214, 4.821, 10.293], [-1.431, 4.973, 11.868], [-2.442, 1.015, 12.048], [0.07, 2.502, 12.259], [-3.306, 7.373, 12.226], [-4.648, 5.185, 12.345], [-6.032, 7.907, 12.441], [-6.962, 3.996, 12.477], [-2.272, 3.118, 13.454], [-7.402, 6.165, 13.678], [-0.209, 0.445, 13.605], [-1.145, 7.279, 13.542], [0.707, 5.114, 13.609], [-4.894, 3.312, 14.158], [-2.94, 5.614, 14.29], [-4.057, 8.063, 14.555], [-0.093, 2.762, 15.032], [-5.534, 5.807, 15.435], [-2.195, 0.822, 15.356], [-7.7, 4.052, 15.228], [-6.62, 8.275, 15.424], [-0.614, 5.151, 15.847], [-2.844, 3.424, 16.014], [-1.73, 7.62, 16.106], [-7.729, 6.359, 16.938], [-3.408, 5.897, 16.893], [-5.564, 3.643, 16.937], [0.02, 0.839, 17.016], [-4.414, 8.337, 17.182], [1.373, 5.624, 17.731], [-0.701, 3.284, 17.742], [-2.918, 1.603, 17.968], [-5.548, 5.925, 18.396], [-1.306, 5.875, 18.511], [-7.613, 4.108, 18.83], [-3.493, 4.07, 18.7], [-5.442, 1.998, 18.963], [-6.091, 8.345, 19.283], [1.38, 3.494, 19.56], [-0.704, 1.174, 19.634]]}}], "notes_on_the_results": {"notes": ["in cell 1 the two interfaces together are rich in the semiconductor's anions, as the search could choose among a face's endings and add atoms; a real contact with fewer to draw on could have another barrier", "the search could add or remove atoms at the chemical potentials given, as if from a reservoir, and the interface energy includes what that gained; had the two crystals been their only source, with pure elements left over, the same cells would give 2.25 J/m², or less if those elements reacted in turn"]}, "run_times": ["structure search with the learned potential PET-MAD (189 atoms): 882 s on 16 vCPUs (AMD EPYC).", "r²SCAN relaxation in our DFT code (189 atoms): 125 s on 16 vCPUs (AMD EPYC).", "r²SCAN single point in our DFT code (189 atoms): 892 s on 16 vCPUs (AMD EPYC)."]}